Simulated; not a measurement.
{"title": "Diffusion of K through Ni₃Si, by Ni vacancies", "series": ["Guests in Ni₃Si, on the Ni site", "K in silicides, on a metal's site"], "method": "Plane-wave PAW DFT in our DFT code, in a neutral periodic cell of the ideal crystal, of fixed size, at 0 K, with no zero-point energy or spin–orbit coupling. The learned potential PET-MAD-S 1.6 proposed starting structures, and gives none of the values. r²SCAN relaxed them with quicker settings: a 2×2×2 k-mesh, a smearing of 0.2 eV, coarser grids, larger cores for a host's late metals, and plane waves that fade out around 390 eV. r²SCAN's energies are single points at those structures, on a 7×7×7 mesh (interpolated from a coarser one) with that cutoff at 510 eV and a search for lower electronic and magnetic states, and are extrapolated from a smearing of 0.1 eV to none. PBEsol, RPBE and optB86b-vdW gave single points on the coarse mesh, with spin only where r²SCAN has moments and with those structures stretched to each one's own lattice, and take r²SCAN's correction for the mesh.", "search": "The potential found 8 forms and tried 60 paths between them. r²SCAN then made 9 relaxations, screened the saddles that could matter by single points, and made 5 climbing-image elastic bands, from bent starts. No saddle's vibrations were calculated. The search allows one vacancy, within 4.5 Å of the guest, and at most one host atom on a wrong site, so it leaves out clusters of vacancies. This is diffusion through the perfect lattice, while in a real film grain boundaries are often much faster.", "definitions": "The migration barrier is the highest saddle of the lowest path found on which the guest can travel without end, over the defect's lowest form. The pair has to travel as a whole, so the vacancy must also get round the guest, or leave it and come back. A binding energy is positive where the two attract. The activation energies are the highest saddle over the lone guest on its site, with and without the cost of making the vacancy, and hold at low temperature while few guests are paired. But where a vacancy costs less than the binding energy, most guests on these sites are paired in equilibrium, so the one with equilibrium vacancies counts from the pair, and equals the migration barrier. Clusters aren't allowed for. A guest that prefers another sort of site has to pay that difference too. A removed host atom goes to a reservoir at either of two limits. Each is where the host meets that pure element (face-centred cubic Ni; diamond-cubic Si) or, if that comes first, where the other element's vacancies cost nothing. Each method has its own limits, which are named as in r²SCAN. These are outer bounds, which ignore antisites, the host's other compounds and any that the guest would form. A relaxation volume is by how much the defect would swell a free crystal, and directions are on the conventional cell's three axes.", "known_errors": "Against measurements, the main method's activation energies with equilibrium vacancies, taken at a pure element's chemical potential or midway between the two and not at these records' narrower limits, were 51% off on average (2.25 eV, and at worst 101% too high, for Mo in MoSi₂) for 10 cases in TiC, ZrC, NbC, NiAl, MoSi₂, TiSi₂, CoSi₂ and TiN, and 9 were too high. That misses our mark for the values. The other functionals erred alike. The cell's size and the search's limits explain a part. The rest, which wasn't tested, is probably that real samples are off stoichiometry, and diffuse by clusters of defects or along boundaries. So diffusion in a real film may be many decades faster. The barrier wasn't checked apart from the other terms. In tests, a final mesh 1.6 times as dense moved 9 barriers by 0.01 eV on average (0.4% of their size, and 0.03 eV at most), and 21 vacancies' formation energies by 0.03 eV on average (1.4% of their size, and 0.13 eV at most). Cells of twice the size moved 14 barriers by 0.09 eV on average (3.0% of their size, and 0.39 eV at most), and 12 vacancies' formation energies by 0.07 eV on average (2.3% of their size, and 0.29 eV at most). VASP in our DFT code's place moved 7 barriers by 0.01 eV on average (0.3% of their size, and 0.02 eV at most), and 4 vacancies' formation energies by 0.01 eV on average (0.3% of their size, and 0.02 eV at most). The search can miss a lower path or form. Of 53 routes that a test searched again, twice as hard and with other potentials, 4 ended with a saddle or a resting form over 0.1 eV lower, and 2 with one that much higher, by up to 23% of the barrier. Binding energies are less sure in proportion. The denser mesh moved 7 of them by 0.03 eV on average (9% of their size, and 0.06 eV at most), and the larger cells moved 10 by 0.04 eV (10%, and 0.14 eV at most).", "doubts": ["Some of these results are doubtful; see the notes after them."], "host": {"name": "Ni₃Si", "structure": "Cu₃Au type", "space_group": "Pm-3m (221)", "r²SCAN lattice constants, Å": [3.464, 3.464, 3.464], "r²SCAN bulk modulus, GPa": 240, "supercell": "108 sites, at least 10.39 Å from their images", "formation energy, eV per atom": {"r²SCAN": -0.43, "PBEsol": -0.53, "RPBE": -0.43, "optB86b-vdW": -0.45}, "r²SCAN mean Bader charges, e": {"Ni": -0.16, "Si": 0.47}, "r²SCAN chemical potentials, in eV from the pure elements'": {"Ni-rich": {"Ni": 0.0, "Si": -1.74}, "Si-rich": {"Ni": -0.58, "Si": 0.0}}}, "values": {"migration barrier, eV": {"r²SCAN": 2.52, "PBEsol": 2.26, "RPBE": 2.04, "optB86b-vdW": 2.08}, "vacancy's formation energy, eV": {"against pure Ni": {"r²SCAN": 1.57, "PBEsol": 1.7, "RPBE": 1.43, "optB86b-vdW": 1.56}, "Ni-rich": {"r²SCAN": 1.57, "PBEsol": 1.7, "RPBE": 1.43, "optB86b-vdW": 1.56}, "Si-rich": {"r²SCAN": 0.99, "PBEsol": 1.0, "RPBE": 0.86, "optB86b-vdW": 0.96}}, "activation energy with equilibrium vacancies, eV": {"Ni-rich": {"r²SCAN": 2.52, "PBEsol": 2.26, "RPBE": 2.04, "optB86b-vdW": 2.08}, "Si-rich": {"r²SCAN": 2.52, "PBEsol": 2.26, "RPBE": 2.04, "optB86b-vdW": 2.08}}, "r²SCAN binding energy of a pair 4.24 Å apart, partly with the quicker settings, eV": 0.09, "the path's highest hop that moves the guest": {"in which": "an atom of Ni moves 2.36 Å and the guest moves 1.32 Å", "its top over the lowest pair, eV": {"r²SCAN": 2.52, "PBEsol": 2.26, "RPBE": 2.04, "optB86b-vdW": 2.08}}, "directions": "That barrier is for travel in all three dimensions."}, "rates": {"about": "Each is log₁₀ of a rate in s⁻¹, as ν exp(−E/kT) with that functional's energy. ν is 5.5 THz, the frequency in a sine-shaped well of the limiting hop's r²SCAN height, length and mass. That leaves out the entropy and the number of equivalent hops, which can add two or more decades, and an error of 0.1 eV is 0.75 decades at 400 °C.", "one pair's passages over the highest saddle": {"100 °C": {"r²SCAN": -21.3, "PBEsol": -17.8, "RPBE": -14.9, "optB86b-vdW": -15.3}, "400 °C": {"r²SCAN": -6.1, "PBEsol": -4.2, "RPBE": -2.6, "optB86b-vdW": -2.8}, "800 °C": {"r²SCAN": 0.9, "PBEsol": 2.1, "RPBE": 3.1, "optB86b-vdW": 3.0}}}, "the lowest form, in r²SCAN": {"form": "The guest lies off the sites, 0.9 Å from the nearest. Empty or shared sites: Si (0.9 Å from the guest), Ni (1.6 Å from the guest). An atom of Si (3.2 Å from the guest) stands on a site of Ni.", "guest's nearest atoms' distances, Å": {"Ni": [2.43, 2.43, 2.44, 2.44, 2.73, 2.73, 2.98, 2.98, 2.98, 2.98], "Si": [2.97, 2.97, 3.16]}, "guest's Bader charge, e": 0.53, "guest's Bader volume, Å³": 12.4, "guest's moment, μB": 0.0, "relaxation volume, Å³": 10.5, "atoms around the guest (x y z from it, Å)": "Ni -1.26 -0.70 -1.96; Ni -1.26 -0.70 1.96; Ni 0.70 1.26 -1.96; Ni 0.70 1.26 1.96; Ni -1.25 -2.42 0.00; Ni 2.42 1.25 0.00; Si 0.68 2.89 0.00; Si -2.89 -0.68 0.00; Ni 0.60 -2.38 -1.69; Ni 0.60 -2.38 1.69; Ni 2.39 -0.60 -1.69; Ni 2.39 -0.60 1.69; Si 2.24 -2.24 0.00; Ni -2.81 1.09 -1.66; Ni -1.09 2.81 -1.66; Ni -2.81 1.09 1.66; Ni -1.09 2.81 1.66"}, "the highest saddle, in r²SCAN": {"on a hop in which": "an atom of Ni moves 2.36 Å and the guest moves 1.32 Å", "guest's nearest atoms' distances, Å": {"Ni": [2.47, 2.47, 2.47, 2.57, 2.64, 2.69, 2.69, 2.7], "Si": [2.72, 2.72, 2.77, 2.77]}, "guest's Bader charge, e": 0.46, "guest's Bader volume, Å³": 11.5, "guest's moment, μB": 0.0, "relaxation volume, Å³": 14.8, "atoms around the guest (x y z from it, Å)": "Ni -1.81 1.67 -0.12; Ni 1.81 1.67 -0.12; Ni 0.00 1.73 1.77; Ni 0.00 0.76 -2.45; Ni 0.00 -1.84 -1.89; Ni -1.76 -2.03 -0.05; Ni 1.76 -2.03 -0.05; Ni 0.00 -2.08 1.73; Si -1.93 -0.28 1.89; Si 1.93 -0.28 1.89; Si -1.97 -0.28 -1.94; Si 1.97 -0.28 -1.94; Ni 0.00 3.28 -0.13; Ni 0.00 -0.22 3.29; Ni -3.37 -0.23 -0.04; Ni 3.37 -0.23 -0.04"}, "path": {"about": "Energies here are r²SCAN's with the quicker settings, over form A, which is the lowest with the final ones. These hops can be repeated without end, and each round advances the guest by 2.0 Å along [1 -1 1] on average.", "forms": {"A": {"energy, eV": 0.0, "form": "The guest lies off the sites, 0.9 Å from the nearest. Empty or shared sites: Si (0.9 Å from the guest), Ni (1.6 Å from the guest). An atom of Si (3.2 Å from the guest) stands on a site of Ni."}, "B": {"energy, eV": 0.1, "form": "The guest lies off the sites, 1.23 Å from the nearest. Empty sites: Ni (1.2 Å from the guest), Ni (1.2 Å from the guest)."}, "C": {"energy, eV": 2.2, "form": "The guest is on a site of Ni, 0.14 Å from its centre. Empty site: Ni (3.6 Å from the guest)."}}, "hops": [{"from": "B", "to": "C", "in which": "an atom of Ni moves 2.36 Å and the guest moves 1.32 Å", "top, eV": 2.58}, {"from": "C", "to": "B", "in which": "an atom of Ni moves 2.36 Å and the guest moves 1.32 Å", "top, eV": 2.58}, {"from": "B", "to": "B", "in which": "an atom of Ni moves 3.01 Å and the guest moves 1.12 Å", "top, eV": 2.06}]}, "notes_on_the_results": {"doubts": ["The host's atoms are arranged otherwise in the lowest pair than round the lone vacancy. The other methods take r²SCAN's choice for each, which may itself make their binding energies differ."]}, "run_times": ["r²SCAN relaxation of the perfect supercell, in our DFT code (108 atoms): 38 s on 16 vCPUs (AMD EPYC).", "r²SCAN single points at the full cutoff, on the fine mesh with a search for lower electronic states, and on the coarse mesh, in our DFT code, 7 runs (107 to 108 atoms): 41 to 80 s each on one H100.", "single points in PBEsol, RPBE, optB86b-vdW, in our DFT code, 4 runs (107 to 108 atoms): 10 to 40 s each on one H100.", "relaxations of a reference crystal or molecule in each functional, in our DFT code, 8 runs (1 to 8 atoms): 6 to 20 s each on 8 vCPUs (AMD EPYC).", "a search for forms and paths with the learned potential PET-MAD-S 1.6, which only proposes structures (107 atoms): 685 s on 8 vCPUs (Intel Xeon).", "a stretch of the search for the lowest path, which is many r²SCAN relaxations and elastic bands, in our DFT code (107 atoms): 140 s on one H100.", "a search for single sites' forms with the learned potential PET-MAD-S 1.6, which only proposes structures, 2 runs (107 to 108 atoms): 127 to 270 s each on 4 vCPUs (AMD EPYC, Intel Xeon).", "r²SCAN relaxations of one site, in our DFT code, 2 runs (107 to 108 atoms): 66 to 102 s each on 8 vCPUs (AMD EPYC, AMD EPYC 9755)."]}